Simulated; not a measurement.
{"formula": "K2GeCl4F2", "space_group": "C2/m", "property": "Bader charges", "method": {"name": "r²SCAN, with Bader's analysis of the density", "program": "our DFT code", "known_error": "In our tests on over 100 crystals, our DFT code's and VASP's mean charges of an element differed by 0.01 e in the median, and by about 0.3 e at most, in perchlorates, where our DFT code's match a calculation with all the electrons."}, "notes": ["A Bader charge is not an oxidation state: in a salt it's usually smaller, and in an alloy it also counts how the atoms share the space.", "Our own script averages the atoms' charges, and gives any maximum of the density on a bond between two like atoms of a non-metal or metalloid to those atoms.", "The remaining notes are on the crystal's structure and ground state.", "The gap of a halide in r²SCAN is typically 25 to 35% too narrow, by our tests."], "structure": {"cell": {"a": 11.123, "b": 6.87, "c": 6.834, "beta": 126.86}, "sites": [["K", "4i", 0.25, 0, 0.7931], ["Ge", "2a", 0, 0, 0], ["Cl", "8j", 0.0304, 0.237, 0.265], ["F", "4i", 0.1986, 0, 0.1437]], "relaxed_in": "r²SCAN", "starting_structure": "a calculated one, made by putting other elements into a structure from the Materials Project or the Crystallography Open Database and relaxing it with the learned potential PET-OMat"}, "values": {"mean_charges_e": {"K": 0.89, "Ge": 2.28, "Cl": -0.64, "F": -0.75}, "mean_basin_volumes_Å3": {"K": 21.1, "Ge": 7.4, "Cl": 30.8, "F": 17.2}}, "ground_state": {"method": "r²SCAN", "program": "our DFT code", "energy_above_hull_meV_per_atom": 25, "magnetic_order": "none"}, "run_times": {"this_property": ["Our DFT code, r²SCAN single point with Bader charges (9 atoms, 192 k-points): 24 s on 4 vCPUs (Intel Xeon)."]}}